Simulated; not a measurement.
{"formula": "ZnO2", "space_group": "Pa-3", "property": "point defect", "of": {"defect": "interstitial H"}, "method": {"name": "HSE06 supercell at one k-point, with the atoms held where r²SCAN left them after a search in PBEsol, and corrected for its size", "program": "VASP 6.6.1, with our DFT code for the band gap and the permittivities, and pydefect 0.10.1 for the correction", "known_error": "This sort of defect wasn't checked systematically, but donors' levels deeper than 0.1 eV were 0.3 eV from measured ones on average, and anion vacancies' 0.5 eV; it binds localised holes less deeply than our study in r²SCAN, by up to 2 eV in the widest gaps."}, "notes": ["Charges from +1 to −1 were calculated, in a supercell of 96 atoms whose images lie 9.7 Å apart. There, at one mean-value k-point, away from Γ, VASP relaxed ten defect structures with PBEsol, and then, with r²SCAN, the best at each charge that the defect held. A relaxation stops, often at its first step in the second functional, once it is predicted to gain under 4 meV more in the first or 8 meV in the second, and that gain is counted. One that runs out of steps may have up to 50 meV left. The size correction (after Kumagai and Oba) uses a static permittivity of 9.9.", "Only the nearest neighbours are listed, so longer bonds may be left out.", "The remaining notes are on the crystal's structure and ground state.", "The gap in r²SCAN is typically 20 to 30% too narrow, by our tests."], "caution": "Some of these results are doubtful; see the notes after them.", "structure": {"cell": {"a": 4.873}, "sites": [["Zn", "4a", 0, 0, 0], ["O", "8c", 0.4122, 0.4122, 0.4122]], "relaxed_in": "r²SCAN", "starting_structure": "a calculated one from the Materials Project"}, "values": {"host_band_gap_eV": 4.47, "stable_charges": [1, 0, -1], "transition_levels": [{"charges": "+1/0", "above_valence_band_eV": 0.49, "below_conduction_band_eV": 3.98}, {"charges": "0/-1", "above_valence_band_eV": 0.99, "below_conduction_band_eV": 3.48}]}, "ground_state": {"method": "r²SCAN", "program": "our DFT code", "energy_above_hull_meV_per_atom": 213, "magnetic_order": "none"}, "notes_on_the_results": {"notes": ["VASP then ran HSE06 on three of the defect's structures and on the perfect cell, with the atoms held. Those are the states that were stable in r²SCAN or might become so, and the hybrid hasn't tested any other charge. The valence-band top is the perfect cell's highest level, moved by r²SCAN's step from its k-point to the true top, and the gap of 4.5 eV is HSE06's by our DFT code.", "As the Fermi level rises through the gap, the defect's charge goes from +1 to 0, then −1. (+1/0) lies 0.49 eV above the valence-band top and 3.98 eV below the conduction-band bottom. (0/−1) lies 0.99 eV above the valence-band top and 3.48 eV below the conduction-band bottom.", "Counting from the valence-band top, the study from r²SCAN's energies, in the same gap, has (+1/0) unsettled at 0.16 eV; (0/−1) at 1.13 eV. That study's energy at a charge of 0 isn't plain r²SCAN's, whose self-interaction tends to spread a carrier. The trapped hole's energy is taken from its orbital, as calculated in the same structure without that carrier.", "At a charge of +1, it has 1 O at 1.00 Å. At a charge of 0, with one unpaired electron and 84% of the atoms' spin on one O, it has 1 O at 0.97 Å. At a charge of −1, it has 1 O at 0.98 Å.", "At a charge of −1, HSE06 leaves a force of 0.9 eV/Å, net of any in the perfect cell, on an atom, so that state might gain up to some tenths of an eV by relaxing. With self-interaction taken out, the study in r²SCAN traps a hole 1.13 eV from the valence-band top, at a charge of 0. Methods can differ by half an eV or more on such a carrier, even on one structure.", "HSE06 often makes so wide a gap too narrow, by a few tenths of an eV or, in the widest, by over 2 eV, so levels may lie further from one edge or both than is given, and one just inside the true gap may be missed.", "The remaining notes are on the crystal's structure and ground state.", "Learned potentials relaxed some other structures of this formula and put them higher, and DFT didn't calculate them, so one may still be lower."]}, "run_times": {"this_property": ["Our DFT code, r²SCAN single point (12 atoms, 5×5×5 k-mesh): 4 s on 4 vCPUs (AMD EPYC).", "Our DFT code, HSE06 single point with band energies, 2 runs (12 atoms, 5×5×5 k-mesh): 24 s (bands at 1 k-point) and 27 s (bands at 2 k-points) on 16 vCPUs.", "Our DFT code, r²SCAN single point with band energies (12 atoms, 250 k-points, bands at 4 k-points): 5 s on 4 vCPUs (AMD EPYC).", "Our DFT code, r²SCAN DFPT Γ-point phonons, permittivity and Born charges with their ground state (12 atoms, 5×5×5 k-mesh, further k-points of its own for the field's response): 15 s on 16 vCPUs (AMD EPYC).", "pydefect, finite-size charge corrections, 25 runs: 2 to 4 s each on 4 vCPUs (AMD EPYC), summing to 81 s.", "Its runs, timed or not, include those on the perfect crystal, and the semilocal search for the defect's structures."]}}